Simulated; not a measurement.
{"formula": "RhSF", "space_group": "P3m1", "property": "point defect", "of": {"defect": "interstitial H"}, "method": {"name": "DD-RSH-CAM supercell at one k-point, with the atoms held where r²SCAN+rVV10 left them after a search in PBEsol, and corrected for its size", "program": "VASP 6.6.1, with our DFT code for the band gap and the permittivities, and pydefect 0.10.1 for the correction"}, "notes": ["Charges from +1 to −1 were calculated, in a supercell of 54 atoms whose images lie 9.8 Å apart. There, at one mean-value k-point, away from Γ, VASP relaxed twelve defect structures with PBEsol, and then, with r²SCAN+rVV10, the best at each charge that the defect held. A relaxation stops, often at its first step in the second functional, once it is predicted to gain under 4 meV more in the first or 8 meV in the second, and that gain is counted. One that runs out of steps may have up to 50 meV left. The size correction (after Kumagai and Oba) uses a static permittivity of 5.0 to 17.5 by axis.", "VASP then ran DD-RSH-CAM on four of the defect's structures and on the perfect cell, with the atoms held. Those are the states that were stable in r²SCAN or might become so, and the hybrid hasn't tested any other charge. The valence-band top is the perfect cell's highest level, moved by r²SCAN's step from its k-point to the true top, and the gap of 2.4 eV is DD-RSH-CAM's by our DFT code. DD-RSH-CAM's share of exact exchange falls from 100% at short range to 11% at long range, which is the inverse of the crystal's electronic permittivity, and is half way between at 0.4 Å. Where a band edge is made of d levels whose shell isn't full, DD-RSH-CAM's gap can be far too wide: by 1 to 3 eV in the monoxides from MnO to NiO (Liu et al., 2020, J. Phys.: Condens. Matter 32, 015502). In our tests it is 0.7 eV too wide in TiO₂, whose shell is empty, and in LiCoO₂, whose cobalt has no moment, it is 6.5 eV where HSE06 gives 4.2.", "Only its likeliest places were calculated, so a lower one may have been missed. Only the nearest neighbours are listed, so longer bonds may be left out.", "The remaining notes are on the crystal's structure and ground state.", "In our tests on compounds of Rh, Ir, Pd, Pt or Au with oxygen or a halogen, the gap in r²SCAN+rVV10 was typically 30 to 50% narrower than HSE06's, which may itself be too wide."], "caution": "Some of these results are doubtful; see the notes after them.", "values": {"host_band_gap_eV": 2.38, "stable_charges": [1, 0, -1], "transition_levels": [{"charges": "+1/0", "above_valence_band_eV": 1.97, "below_conduction_band_eV": 0.41}, {"charges": "0/-1", "above_valence_band_eV": 2.36, "below_conduction_band_eV": 0.02}]}, "structure": {"cell": {"a": 3.276, "c": 4.817}, "sites": [["Rh", "1a", 0, 0, 0], ["S", "1b", "1/3", "2/3", 0.2467], ["F", "1c", "2/3", "1/3", 0.7524]], "relaxed_in": "r²SCAN+rVV10", "starting_structure": "a guess, made by putting other elements into another crystal's structure, and relaxing or resizing it with learned potentials"}, "ground_state": {"method": "r²SCAN+rVV10", "program": "our DFT code", "energy_above_hull_meV_per_atom": 0, "magnetic_order": "none"}, "notes_on_the_results": {"notes": ["As the Fermi level rises through the gap, the defect's charge goes from +1 to 0, then −1. (+1/0) lies 1.97 eV above the valence-band top and 0.41 eV below the conduction-band bottom. (0/−1) lies 2.36 eV above the valence-band top and 0.02 eV below the conduction-band bottom.", "Counting from the valence-band top, the study from r²SCAN+rVV10's energies, in HSE06's gap of 2.0 eV, has (+1/0) at 1.68 eV; (0/−1) at 1.86 eV. That puts (+1/0) 0.37 eV and (0/−1) 0.19 eV below HSE06's conduction-band bottom. That study's energy at a charge of 0 isn't plain r²SCAN's, whose self-interaction tends to spread a carrier. The trapped electron's energy is taken from its orbital, as calculated in the same structure without that carrier. Not all of that study's levels are settled.", "At a charge of +1, it has 1 S at 1.37 Å. At a charge of 0, with one unpaired electron and 58% of the atoms' spin on one Rh, it has 1 S at 1.37 Å. At a charge of −1, it has 2 Rh at 1.74 to 1.79 Å and 1 F at 1.82 Å, and one F atom has moved 1.0 Å away from it.", "With self-interaction taken out, the study in r²SCAN traps an electron 0.37 eV from the conduction-band bottom, at a charge of 0. Methods can differ by half an eV or more on such a carrier, even on one structure.", "The level (0/−1) lies so near the conduction-band bottom that the charge −1 may not be stable."], "on_the_method": {"known_error": "This sort of defect wasn't checked systematically, but donors' levels deeper than 0.1 eV were 0.4 eV from measured ones on average, and anion vacancies' 0.2 eV."}}, "run_times": {"this_property": ["Our DFT code, r²SCAN DFPT permittivity and Born charges with their ground state (3 atoms, 384 k-points, further k-points of its own for the field's response): 7 s on 4 vCPUs (AMD EPYC).", "Our DFT code, RPA@r²SCAN dielectric matrix at one q-point with its ground state (3 atoms, 18 k-points, 402 empty bands, 150 eV screening cutoff): 9 s on 4 vCPUs (Intel Xeon).", "Our DFT code, DD-RSH-CAM single point (3 atoms, 384 k-points): 12 s on 16 vCPUs (Intel Xeon).", "Our DFT code, DD-RSH-CAM's screened stand-in single point with band energies (3 atoms, 384 k-points, bands at 3 k-points): 46 s on 16 vCPUs (Intel Xeon).", "Our DFT code, r²SCAN single point, 2 runs (3 atoms): 3 s (972 k-points) and 4 s (240 k-points) on 4 vCPUs.", "Our DFT code, r²SCAN single point with band energies, 3 runs (3 atoms, 240 k-points): from 3 s (bands at 17 k-points) to 6 s (bands at 193 k-points) on 4 vCPUs (AMD EPYC), summing to 13 s.", "Our DFT code, HSE06 single point with band energies (3 atoms, 384 k-points, bands at 3 k-points): 14 s on 16 vCPUs (Intel Xeon).", "Our DFT code, r²SCAN single point with band energies (3 atoms, 450 k-points, bands at 4 k-points): 7 s on 4 vCPUs (Intel Xeon).", "Our DFT code, r²SCAN DFPT Γ-point phonons, permittivity and Born charges with their ground state (3 atoms, 384 k-points, further k-points of its own for the field's response): 19 s on 4 vCPUs (Intel Xeon).", "pydefect, finite-size charge corrections, 21 runs: 1 to 3 s each on 4 vCPUs, summing to 43 s.", "Its runs, timed or not, include those on the perfect crystal, and the semilocal search for the defect's structures."]}}